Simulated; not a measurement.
{"formula": "Sr2Fe3O3S2", "space_group": "Pbam", "property": "altermagnetism and spin splitting", "method": {"name": "r²SCAN", "program": "dft", "known_error": "Its classing of a given order agreed with a second analysis for all 137 antiferromagnets in our tests, so it is as sure as the calculated order and structure."}, "notes": ["These values belong to the calculated collinear order, which may well not be the real one, and another order would have others.", "The remaining notes are on the crystal's structure and ground state.", "r²SCAN can choose the wrong magnetic order, or give one to a crystal that really has none.", "r²SCAN puts the magnetic metals Cr, Fe and Co too low in energy beside many of their compounds, so this crystal's energy above the hull may be too high."], "caution": "The crystal's structure or ground state is in some doubt; see the notes after the results.", "values": {"is_altermagnet": false, "largest_spin_moment_within_a_sphere_μB": 3.18, "best_other_order_less_best_altermagnet_meV_per_magnetic_atom": -45}, "measured": ["Measured: ordered moment 3.75 μB (for Fe, 2 K, neutron powder diffraction).", "Measured: ordered moment 3.6 μB (for Fe, 2 K, neutron powder diffraction)."], "structure": {"cell": {"a": 7.653, "b": 9.904, "c": 3.922}, "sites": [["Sr", "4g", 0.0909, 0.3417, 0], ["Fe", "2a", 0, 0, 0], ["Fe", "4h", 0.2469, 0.5851, 0.5], ["O", "2d", 0, 0.5, 0.5], ["O", "4g", 0.2325, 0.091, 0], ["S", "4h", 0.1008, 0.8404, 0.5]], "relaxed_in": "r²SCAN", "starting_structure": "a calculated one from the Open Quantum Materials Database"}, "ground_state": {"method": "r²SCAN", "program": "dft", "energy_above_hull_meV_per_atom": 74, "magnetic_order": "antiferromagnetic"}, "notes_on_the_results": {"notes": ["In the calculated order, spins are opposed in half of the Fe1–Fe2 pairs at 2.88 Å and in all of the Fe1–Fe1 pairs at 3.92 Å. An element's sites are numbered as they come in the structure. The real crystal's pattern can be another.", "It isn't an altermagnet, since a translation takes one spin's atoms to the other's, which makes the two spins' bands the same at every k-point. Of the orders that were searched, the best altermagnet lies 45 meV per Fe higher. That compares the best order of each sort on the structure and k-points of the search's rougher runs, and so leaves out what each gains by relaxing.", "The remaining notes are on the crystal's structure and ground state.", "In its magnetic order, a distortion shifts atoms by up to 0.08 Å, which is averaged out in the structure that is given.", "Without a U, the gap in r²SCAN of a compound with moments on an open d shell can be several times too narrow."]}}